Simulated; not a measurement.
{"formula": "TlSrBr2Cl", "space_group": "Cmcm", "property": "electric field gradients and quadrupole couplings", "method": {"name": "r²SCAN+rVV10", "program": "dft", "known_error": "In our tests on 74 crystals, 83 quadrupole couplings of various elements lay typically 10% from the measured ones, and within 25% four times in five, though small ones can be far off."}, "notes": ["The gradients are for atoms at rest. Vzz is the tensor's principal value of largest size. A coupling is the size of eQVzz/h, for the isotope's tabulated quadrupole moment Q (Stone, IAEA, INDC(NDS)-0833, 2021).", "Spin–orbit coupling is left out, which can move the gradients at and beside Tl. In our tests it moved some heavy elements' by next to nothing, and Bi's in Bi₂Se₃ by over half.", "We haven't compared a gradient at Tl with measurement, so the known error doesn't cover it.", "The remaining notes are on the crystal's structure and ground state.", "Without spin–orbit coupling, the gap in r²SCAN+rVV10 of a halide of Tl or Pb is typically about 10% too narrow.", "With spin–orbit coupling a gap in r²SCAN+rVV10 is usually too narrow, so it needn't be nearer the real one than the gap without."], "caution": "Some of these results are doubtful; see the notes after them.", "values": {"sites": {"Tl": {"Vzz_1e21_V_per_m2": -0.6, "asymmetry": 0.09}, "Sr": {"Vzz_1e21_V_per_m2": -2.36, "asymmetry": 0.99, "isotope": "87Sr", "quadrupole_coupling_size_MHz": 17.4, "highest_NQR_line_MHz": 2.66}, "Br": {"Vzz_1e21_V_per_m2": -4.6, "asymmetry": 0.14, "isotope": "79Br", "quadrupole_coupling_size_MHz": 34.4, "highest_NQR_line_MHz": 17.2}, "Cl": {"Vzz_1e21_V_per_m2": -0.94, "asymmetry": 0.12, "Vzz_axis": "along a", "isotope": "35Cl", "quadrupole_coupling_size_MHz": 1.86, "highest_NQR_line_MHz": 0.932}}}, "structure": {"cell": {"a": 4.438, "b": 14.143, "c": 10.546}, "sites": [["Tl", "4c", 0, 0.2637, 0.25], ["Sr", "4a", 0, 0, 0], ["Br", "8f", 0, 0.3591, 0.5567], ["Cl", "4c", 0, 0.9228, 0.25]], "relaxed_in": "r²SCAN+rVV10", "starting_structure": "a calculated one, made by putting other elements into a structure from the Materials Project or the Crystallography Open Database and relaxing it with the learned potential PET-OMat"}, "ground_state": {"method": "r²SCAN+rVV10", "program": "dft", "energy_above_hull_meV_per_atom": 51, "magnetic_order": "none"}, "notes_on_the_results": {"notes": ["By Löwdin's projections, Cl's p orbital along the axis of Vzz holds 1.83 electrons, and the two across it 1.82 each on average. These counts move charge from anions to cations, so they compare only between sites with like neighbours, and to about 0.03 electron. In our tests an imbalance of under 0.2 electron followed the gradient poorly.", "Where the asymmetry is near 1, Vzz's sign and axis say little."]}, "run_times": {"this_property": ["r²SCAN+rVV10 single point with electric field gradients (10 atoms, 144 k-points): 11 s on 4 vCPUs (AMD EPYC).", "r²SCAN+rVV10 single point (10 atoms, 144 k-points): 38 s on 4 vCPUs (Intel Xeon).", "Together these used 3.3 vCPU-minutes."]}}